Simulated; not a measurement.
{"formula": "EuI2", "space_group": "P2_1/c", "property": "lattice thermal conductivity", "of": {"temperature_K": 600}, "method": {"name": "the phonons' Boltzmann equation with three-phonon, four-phonon and isotope scattering but none by spins, and wave-like tunnelling between branches, on forces from r²SCAN+rVV10", "program": "The DFT code, phono3py 4.13 and FourPhonon 1.3, with our own scripts for the force constants", "known_error": "In our tests near 300 K, some in PBEsol, crystals that were too anharmonic for this method or had imaginary modes came out at 0.3 to 4 times the measured value."}, "notes": ["The forces are those of the ferromagnetic state that was calculated, at 0 K. Heat that the spins carry is left out, and so is their scattering of phonons. That scattering would lower the lattice's part, above all where the spins are disordered. In our test at 300 K, MnF₂, MnO and MnTe, and NiO and Fe₂O₃ with a U, came out at 0.7 to 1.4 times their measured conductivities, but Cr₂O₃ at 3.4 times.", "An element's sites are numbered in the order in which the structure lists them.", "Wavevectors q are in the reciprocal axes of the conventional cell.", "The values leave out spin–orbit coupling.", "The remaining notes are on the crystal's structure and ground state.", "r²SCAN can make the volume of a compound of divalent Eu 5% too small.", "r²SCAN puts europium's filled 4f states too high, so the real gap may be much wider than r²SCAN's.", "With spin–orbit coupling a gap in r²SCAN+rVV10 is usually too narrow, so it needn't be nearer the real one than the gap without.", "r²SCAN+rVV10 can choose the wrong magnetic order, or give one to a crystal that really has none."], "caution": "Some of these results are doubtful; see the notes after them.", "structure": {"cell": {"a": 7.501, "b": 8.219, "c": 7.823, "beta": 97.83}, "sites": [["Eu", "4e", 0.2106, 0.055, 0.3079], ["I", "4e", 0.0816, 0.7266, 0.5033], ["I", "4e", 0.4008, 0.1072, 0.7172]], "relaxed_in": "r²SCAN+rVV10", "starting_structure": "a measured one from the Crystallography Open Database"}, "values": {"conductivity_W_per_m_K": null}, "ground_state": {"method": "r²SCAN+rVV10", "program": "dft", "energy_above_hull_meV_per_atom": 0, "magnetic_order": "ferromagnetic"}, "notes_on_the_results": {"notes": ["The conductivity isn't settled, since in displacements as large as thermal motion's at 600 K the cubic forces are 33.6% of the harmonic ones, and we trust force constants of the lattice at rest only up to 30%. The fitted force constants give no imaginary phonon.", "Its phonons' widths are on average 8.3% of their frequencies, where we trust this perturbation theory only up to 8%. The solution itself came to 0.40 W/(m K), as a mean over directions. That and the figures below may be far off, and count as no values. In our tests, crystals that were too anharmonic mostly came out at 0.4 to 0.9 times their measured conductivities, but CuI at 4 times. The force constants were fitted to the forces in 118 randomly displaced supercells, with Born charges found by perturbation theory with PBEsol+U, on the crystal as relaxed in that, with a U of 8.8 eV on Eu.", "By direction, the solution came to 0.34 W/(m K) along a, 0.49 along b and 0.36 along c, and its principal values are 0.32, 0.39 and 0.49. The lowest lies 29° from a.", "The heat capacity is 1.04 MJ/(m³ K). In displacements as large as classical thermal motion's, the cubic forces are 34% of the harmonic ones. The strongest bonds set that figure, which says little of a loosely held atom. Over all the modes, most of which carry little heat, the phonons' widths are on average 8.3% of their frequencies. Four-phonon collisions make 16% of the scattering of those that carry the heat.", "Half of the heat is carried by phonons below 21 cm⁻¹, and nine tenths below 75, in a spectrum that reaches 134. Half is carried by free paths of over 6.3 nm, in modes that hold 1.2% of the heat capacity. Half is carried by phonons that are faster than 1.3 km/s, and half by those that live longer than 4.5 ps. These medians follow whichever modes still carry the heat, so more scattering can raise them.", "By frequency, in steps of 10 cm⁻¹ from zero, the shares of the heat are 13, 33, 21, 7, 6, 4, 3, 3, 3 and 2%, with 3% above 100. By branch, counted from the lowest at each wavevector, the first 6 carry 27, 22, 22, 2, 1 and 1%, and the other 30 together 25%.", "These are the 8 modes with the largest shares of the heat on this mesh of 729 wavevectors, each with its number of equivalent wavevectors, its frequency, speed and lifetime, and their joint share: branch 3 at q = (0, 1/9, 0), ×2, 13 cm⁻¹, 2.9 km/s, 20 ps, 2.7%; branch 3 at q = (1/9, 0, 0), ×2, 11 cm⁻¹, 2.2 km/s, 27 ps, 2.5%; branch 1 at q = (0, 0, 1/9), ×2, 6 cm⁻¹, 1.4 km/s, 59 ps, 1.9%; branch 3 at q = (1/9, 1/9, 0), ×4, 18 cm⁻¹, 2.6 km/s, 8.2 ps, 1.7%; branch 3 at q = (0, 0, 1/9), ×2, 11 cm⁻¹, 2.3 km/s, 18 ps, 1.6%; branch 3 at q = (0, 1/9, 1/9), ×4, 17 cm⁻¹, 2.5 km/s, 8.5 ps, 1.6%; branch 1 at q = (0, 1/9, 1/9), ×4, 9 cm⁻¹, 1.5 km/s, 21 ps, 1.4%; branch 2 at q = (0, 1/9, 1/9), ×4, 10 cm⁻¹, 1.5 km/s, 19 ps, 1.3%. The modes nearest Γ also stand for the longer waves that the mesh misses, so their shares, and those of the lowest frequencies, depend on the mesh. The four-phonon rates are sampled at random, so the lifetime and share of a mode that is scattered mostly that way can be far off.", "It would be 13% higher without four-phonon scattering, the same with one isotope of each element, and the same by relaxation times, which treat every collision as resisting the flow. Tunnelling between modes gives 38% of it, or 0.15 W/(m K), which is left out of the shares of the heat above. Our own correction for the longest sound waves, which phono3py's mesh samples poorly, gives 7% of the conductivity. In grains of 100 nm, whose walls scatter every phonon, it is 0.37 W/(m K), or 92% as much. That includes 0.15 W/(m K) of tunnelling, which was calculated again with the walls' scattering added to the modes' widths. Of the heat in those grains, tunnelling aside, half is carried below 24 cm⁻¹ and nine tenths below 79, and the lowest three branches carry 67%. With tunnelling, the conductivity within such a grain is 0.31 W/(m K) along a, 0.46 along b and 0.33 along c. Tunnelling isn't calculated again for the mean values without four-phonon scattering and with one isotope of each element, but is held at 0.15 W/(m K).", "By the fitted force constants, the lowest optical mode at Γ is 35 cm⁻¹, with 93% of its kinetic energy on I (89% on I2); and the lowest mode of the waves that double the cell, at q = (1/2, 0, 0), is 22 cm⁻¹, moving the atoms mostly along c, with 56% of its kinetic energy on I (42% on I1 and 14% on I2) and 44% on Eu. Under 40 cm⁻¹ the fit can be off by tens of cm⁻¹, and can hide a weak instability. A mode can be low because its atoms are heavy, so these shares needn't show which atom is held most loosely.", "At 600 K its phonons are strongly damped. Heat then also shifts their frequencies, which is left out, and can change the value by a third or more.", "A separate calculation of its harmonic spectrum, by frozen waves, found no imaginary mode at its own wavevectors."]}, "run_times": {"this_property": ["Drawing of randomly displaced supercells: 1 s on 4 vCPUs (Intel Xeon).", "r²SCAN+rVV10 single point, 122 runs (spin-polarised): from 31 s (60 atoms, 2 k-points) to 3.4 min (60 atoms, 9 k-points) on 16 vCPUs, summing to 2.5 h.", "PBEsol+U single point (12 atoms, 3×3×3 k-mesh, spin-polarised): 28 s on 4 vCPUs (Intel Xeon).", "PBEsol+U relaxation, 2 runs (12 atoms, spin-polarised): 16 s (3×3×3 k-mesh, 6 steps) and 23 s (90 k-points, 2 steps) on 16 vCPUs (Intel Xeon).", "PBEsol+U single point with band energies, 3 runs (12 atoms, 90 k-points, spin-polarised): from 26 s (bands at 38 k-points) to 65 s (bands at 71 k-points) on 16 vCPUs (Intel Xeon), summing to 2.0 min.", "PBEsol+U DFPT permittivity and Born charges with their ground state (12 atoms, 3×3×3 k-mesh, further k-points of its own for the field's response, spin-polarised): 3.1 min on 16 vCPUs (Intel Xeon).", "phono3py and FourPhonon, phonon Boltzmann transport with three-phonon scattering and randomly sampled four-phonon processes, after a fit of force constants to given forces (12 atoms, 729 three-phonon q-points): 6.7 min on 16 vCPUs (AMD EPYC).", "Together these used 43 vCPU-hours."]}}